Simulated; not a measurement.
{"formula": "HfTiRh", "space_group": "P4/mmm", "property": "electric field gradients and quadrupole couplings", "method": {"name": "r²SCAN", "program": "dft", "known_error": "In our tests on 74 crystals, 83 quadrupole couplings of various elements lay typically 10% from the measured ones, and within 25% four times in five, though small ones can be far off."}, "notes": ["The gradients are for atoms at rest. Vzz is the tensor's principal value of largest size. A coupling is the size of eQVzz/h, for the isotope's tabulated quadrupole moment Q (Stone, IAEA, INDC(NDS)-0833, 2021). A site's number counts its element's sites in the structure's order.", "Spin–orbit coupling is left out, which can move the gradients at and beside Hf. In our tests it moved some heavy elements' by next to nothing, and Bi's in Bi₂Se₃ by over half."], "caution": "Some of these results are doubtful; see the notes after them.", "values": {"sites": {"Hf": {"Vzz_1e21_V_per_m2": 4.67, "asymmetry": 0.0, "isotope": "177Hf", "quadrupole_coupling_size_MHz": 380, "highest_NQR_line_MHz": 81.5}, "Ti": {"Vzz_1e21_V_per_m2": 1.35, "asymmetry": 0.0, "Vzz_axis": "along c", "isotope": "49Ti", "quadrupole_coupling_size_MHz": 8.09, "highest_NQR_line_MHz": 1.73}, "Rh1": {"Vzz_1e21_V_per_m2": -3.88, "asymmetry": 0.0}, "Rh2": {"Vzz_1e21_V_per_m2": 1.21, "asymmetry": 0.0}}}, "structure": {"cell": {"a": 3.15, "c": 10.231}, "sites": [["Hf", "2g", 0, 0, 0.3344], ["Ti", "2h", 0.5, 0.5, 0.151], ["Rh", "1a", 0, 0, 0], ["Rh", "1d", 0.5, 0.5, 0.5]], "relaxed_in": "r²SCAN", "starting_structure": "a calculated one from the Open Quantum Materials Database"}, "ground_state": {"method": "r²SCAN", "program": "dft", "energy_above_hull_meV_per_atom": 31, "magnetic_order": "none"}, "notes_on_the_results": {"notes": ["At Hf, Rh1 and Rh2, a coarser mesh of k-points may change the gradient by up to a quarter, or by 0.04 × 10²¹ V/m² where it is small."]}, "run_times": {"this_property": ["r²SCAN single point with electric field gradients (6 atoms, 3,888 k-points): 17 s on 16 vCPUs (Intel Xeon).", "r²SCAN single point with electric field gradients (6 atoms, 1,800 k-points): 15 s on 4 vCPUs (AMD EPYC).", "Together these used 5.5 vCPU-minutes."]}}